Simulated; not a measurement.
{"formula": "Mg2Pt3O8", "space_group": "C2/m", "property": "Seebeck coefficient against doping and temperature", "of": {"carriers": "holes"}, "method": {"name": "Boltzmann equation at a constant relaxation time, on HSE06's bands with spin–orbit coupling, as our own script fitted them to its levels and r²SCAN's", "program": "The DFT code and BoltzTraP2 26.3.1", "known_error": "In our only tests with gaps over 1 eV in r²SCAN, on three oxides and TiCoSb, whose gaps reach 2.2 eV, it fell short of all 14 measured coefficients, typically by a third."}, "notes": ["BoltzTraP2 interpolated the bands from 280 k-points that symmetry leaves distinct, and misses further points near the edges by about 2 meV.", "Each mass is that of one parabolic band with as many holes and the same conductivity or Seebeck coefficient.", "The values without an axis are for grains of all orientations side by side. In so low a symmetry the axes are the conductivity's principal ones, which are found anew at each doping and temperature.", "While one sign of carrier conducts, the coefficient depends on how the relaxation time changes with energy, and not on its length. The second set of values has scattering in proportion to the density of states, which in doped crystals missed measurements by more, nearly always falling short, and sometimes had the wrong sign.", "Doping only moves the Fermi level in the static crystal's bands, which is crude at 10²¹ per cm³. Phonon drag and polarons are left out, and whether the crystal can be so doped or so heated isn't calculated.", "The remaining notes are on the crystal's structure and ground state.", "In our tests on compounds of Rh, Ir, Pd, Pt or Au with oxygen or a halogen, the gap in r²SCAN was typically 30 to 50% narrower than HSE06's, which may itself be too wide."], "caution": "Some of these results are doubtful; see the notes after them.", "values": {"net_doping_per_cm3": [1e+18, 1e+19, 1e+20, 1e+21], "seebeck_coefficient_microvolt_per_K": {"300 K": [642, 445, 255, 90], "600 K": [736, 538, 341, 156], "900 K": [786, 588, 390, 199]}, "seebeck_coefficient_with_scattering_by_density_of_states_microvolt_per_K": {"300 K": [550, 353, 173, 43], "600 K": [662, 464, 269, 94], "900 K": [721, 523, 326, 139]}, "seebeck_coefficient_by_axis_microvolt_per_K": {"best conducting": {"300 K": [636, 438, 248, 79], "600 K": [726, 528, 331, 147], "900 K": [781, 583, 385, 196]}, "second": {"300 K": [651, 453, 262, 93], "600 K": [739, 540, 343, 156], "900 K": [784, 586, 388, 195]}, "third": {"300 K": [645, 448, 259, 104], "600 K": [750, 552, 355, 170], "900 K": [797, 598, 401, 207]}}, "conductivity_over_relaxation_time_1e18_per_ohm_m_s": {"300 K": [0.013, 0.13, 1.3, 11], "600 K": [0.0098, 0.098, 0.97, 8.3], "900 K": [0.0075, 0.075, 0.74, 6.7]}, "conductivity_over_relaxation_time_by_axis_1e18_per_ohm_m_s": {"best conducting": {"300 K": [0.018, 0.18, 1.7, 14], "600 K": [0.013, 0.13, 1.2, 10], "900 K": [0.0094, 0.094, 0.92, 8.1]}, "second": {"300 K": [0.012, 0.12, 1.2, 10], "600 K": [0.0093, 0.093, 0.91, 8.0], "900 K": [0.0071, 0.071, 0.7, 6.3]}, "third": {"300 K": [0.0091, 0.091, 0.89, 7.8], "600 K": [0.0075, 0.075, 0.74, 6.7], "900 K": [0.0061, 0.061, 0.6, 5.5]}}, "fermi_level_below_the_valence_band_top_eV": {"300 K": [-0.12, -0.06, 0.0, 0.1], "600 K": [-0.31, -0.2, -0.07, 0.07], "900 K": [-0.54, -0.36, -0.18, 0.02]}, "conductivity_mass_in_electron_masses": {"300 K": [2.2, 2.2, 2.2, 2.6], "600 K": [2.9, 2.9, 2.9, 3.4], "900 K": [3.8, 3.8, 3.8, 4.2]}, "seebeck_mass_in_electron_masses": {"300 K": [3.2, 3.2, 3.3, 3.2], "600 K": [3.3, 3.3, 3.3, 3.2], "900 K": [3.2, 3.2, 3.2, 3.2]}, "highest_power_factor_over_relaxation_time_1e10_W_per_m_K2_s": {"300 K": 11, "600 K": 21, "900 K": 26}, "doping_at_that_power_factor_per_cm3": {"300 K": 4e+20, "600 K": 8e+20, "900 K": 1e+21}, "seebeck_coefficient_at_that_power_factor_microvolt_per_K": {"300 K": 152, "600 K": 170, "900 K": 199}, "gap_of_these_bands_eV": 3.12}, "structure": {"cell": {"a": 9.634, "b": 6.03, "c": 5.297, "beta": 100.75}, "sites": [["Mg", "4i", 0.2976, 0, 0.9202], ["Pt", "2a", 0, 0, 0], ["Pt", "4h", 0, 0.2516, 0.5], ["O", "4i", 0.1046, 0, 0.3645], ["O", "4i", 0.3961, 0, 0.6274], ["O", "8j", 0.1224, 0.2276, 0.8574]], "relaxed_in": "r²SCAN", "starting_structure": "a calculated one from the Alexandria database"}, "ground_state": {"method": "r²SCAN", "program": "dft", "energy_above_hull_meV_per_atom": 35, "magnetic_order": "none"}, "notes_on_the_results": {"notes": ["The bands are r²SCAN's, corrected by a fit to HSE06's own levels at 43 k-points. Near the edges the fit misses a point that is left out of it by about 3 meV, on average.", "The bands have a gap of 3.12 eV, against a gap of 1.80 eV in r²SCAN with spin–orbit coupling.", "Within 0.3 eV of their top, the valence bands have maxima at the zone-boundary point k = (1, 0, 0) (one valley), at the zone-boundary point k = (1, 0, −0.5) (one valley, 0.04 eV lower) and at a point near k = (1, 0, −0.22) (2 valleys, 0.23 eV lower). Here k is in the reciprocal axes of the conventional cell. Valleys with a barrier of under 15 meV between them count as one.", "The highest power factor is sought among the dopings of 10¹⁷ to 10²¹ per cm³ that give the coefficient the carriers' own sign, and leave the Fermi level within 0.5 eV of the gap. At 900 K it is still rising at one of those limits.", "The remaining notes are on the crystal's structure and ground state.", "Another structure of this formula, one built by analogy with a form of Ca₂Pt₃O₈, in space group R-3m, lies 8 meV per atom below the crystal."]}, "run_times": {"this_property": ["r²SCAN+SOC single point with band energies, 5 runs (13 atoms, 72 k-points): from 11 s (bands at 13 k-points) to 62 s (bands at 113 k-points) on 16 vCPUs (Intel Xeon), summing to 2.5 min.", "Gaussian-process model of a hybrid's correction to the bands, 3 runs: 1 to 2 s each on 4 vCPUs (Intel Xeon), summing to 4 s.", "HSE06+SOC single point with band energies, 2 runs (13 atoms, 36 k-points, light settings): 60 s (bands at 18 k-points) and 1.9 min (bands at 12 k-points) on 16 vCPUs.", "BoltzTraP2, band interpolation and Boltzmann transport (13 atoms, 10 bands, 280 irreducible k-points): 5 s on 4 vCPUs (Intel Xeon).", "BoltzTraP2, band interpolation and search for valleys (13 atoms, 10 bands, 280 irreducible k-points): 2 s on 4 vCPUs (Intel Xeon).", "Together these used 88 vCPU-minutes."]}}